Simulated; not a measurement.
{"formula": "TlCaIn2Br5", "space_group": "Cmc2_1", "property": "orbital make-up of the electronic states", "method": {"name": "r²SCAN+rVV10, with Löwdin's projections of the states", "program": "our DFT code", "known_error": "In our tests on 61 crystals, our DFT code and VASP agreed within 0.05 eV on a centre and 1 point on a share nine times in ten, but another choice of orbitals often changes a share by 10 to 60% of itself, and typically moves a centre by 0.1 eV, or by 0.3 for an early metal's d and 0.7 for a metal's p."}, "notes": ["Our DFT code projects the states on free atoms' orbitals, made orthogonal by Löwdin's method, and our own script averages over energy, so counts and shares are approximate.", "A shell's centre is the mean energy of the middle 80% of its filled states, over all its element's atoms, and its marks are the means around their 10% and 90% points. Its count includes its share of the bonds, so a formally empty shell has one too.", "Energies are from the valence-band top, and states are counted down to −17 eV. A shell may have gaps between its marks, so its centre is a mean and needn't be a level. Weight in a distant band can pull a mark far out, and the centre too.", "The shares of the highest filled and the lowest empty state are means over any states that are degenerate with them. Those within 0.3 eV can differ, since a flatter band nearby can outweigh that state.", "The rest of the states lies in shells that aren't named, such as most elements' outer s, or in no orbital, as between the atoms. Most metals' empty p shells aren't projected on, so their neighbours' counts and shares take in part of that weight.", "The empty d shell of Ca is projected on for the shares, and not for the counts.", "The d shell of Ca is wide enough to take in part of the neighbours' states, so its weight in the filled states can be too high.", "These states are calculated without spin–orbit coupling, which would split Br 4p, In 5p and Tl 6p.", "The remaining notes are on the crystal's structure and ground state.", "Without spin–orbit coupling, the gap in r²SCAN+rVV10 of a halide of Tl or Pb is typically about 10% too narrow.", "With spin–orbit coupling a gap in r²SCAN+rVV10 is usually too narrow, so it needn't be nearer the real one than the gap without."], "caution": "The crystal's structure or ground state is in some doubt; see the notes after the results.", "values": {"filled_shells": {"Tl 6s": {"electrons_per_atom": 1.9, "centre_eV": -4.51, "lower_mark_eV": -5.7, "upper_mark_eV": -1.4}, "Tl 6p": {"electrons_per_atom": 0.8, "centre_eV": null, "lower_mark_eV": null, "upper_mark_eV": -1.3}, "In 5s": {"electrons_per_atom": 1.9, "centre_eV": -2.56, "lower_mark_eV": -4.8, "upper_mark_eV": -0.2}, "In 5p": {"electrons_per_atom": 0.9, "centre_eV": null, "lower_mark_eV": null, "upper_mark_eV": -1.3}, "Br 4p": {"electrons_per_atom": 5.5, "centre_eV": -2.49, "lower_mark_eV": -3.9, "upper_mark_eV": -1.4}}, "shares_within_0.3_eV_of_the_valence_band_top_percent": {"Br 4p": 47, "In 5s": 42, "In 5p": 5, "Tl 6p": 2, "Tl 6s": 1, "Ca 3d": 1, "the rest": 2}, "shares_within_0.3_eV_of_the_conduction_band_bottom_percent": {"Tl 6p": 54, "In 5p": 23, "Br 4p": 12, "In 5s": 3, "Tl 6s": 1, "Ca 3d": 1, "the rest": 7}, "shares_of_the_highest_filled_state_percent": {"Br 4p": 49, "In 5s": 41, "In 5p": 5, "Tl 6s": 2, "Tl 6p": 1, "Ca 3d": 1, "the rest": 1}, "shares_of_the_lowest_empty_state_percent": {"Tl 6p": 68, "Br 4p": 12, "In 5p": 11, "In 5s": 3, "the rest": 6}}, "structure": {"cell": {"a": 4.148, "b": 19.91, "c": 15.441}, "sites": [["Tl", "4a", 0, 0.0758, 0], ["Ca", "4a", 0, 0.2314, 0.4214], ["In", "4a", 0, 0.3804, 0.1523], ["In", "4a", 0, 0.4585, 0.8389], ["Br", "4a", 0, -0.0097, 0.7002], ["Br", "4a", 0, 0.1006, 0.4983], ["Br", "4a", 0, 0.2318, 0.0452], ["Br", "4a", 0, 0.308, 0.8005], ["Br", "4a", 0, 0.3672, 0.3639]], "relaxed_in": "r²SCAN+rVV10", "starting_structure": "a calculated one from the Alexandria database"}, "ground_state": {"method": "r²SCAN+rVV10", "program": "our DFT code", "energy_above_hull_meV_per_atom": 79, "magnetic_order": "none"}, "notes_on_the_results": {"notes": ["Part of Tl 6p lies far down, among the s bands, which pull its lower mark down to −14.7 eV, and can pull its centre too, which comes out at −4.32 eV, so neither is given as a value.", "Part of In 5p lies far down, among the s bands, which pull its lower mark down to −14.7 eV, and can pull its centre too, which comes out at −4.48 eV, so neither is given as a value.", "The remaining notes are on the crystal's structure and ground state.", "The crystal's relaxation moved far from the starting structure."]}, "run_times": {"this_property": ["Our DFT code, r²SCAN+rVV10 single point with density of states, 2 runs (18 atoms, 108 k-points, 784-point k-mesh for the density of states): 4.4 to 6.3 min each on 16 vCPUs (Intel Xeon).", "Of these, the runs added for the analysis of the shells (methods run: r²SCAN+rVV10) used 71 vCPU-minutes.", "Of these, the runs added for the analysis of the band edges (methods run: r²SCAN+rVV10) used 1.7 vCPU-hours.", "A calculation may also rest on runs that weren't added for it."]}}